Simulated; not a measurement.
{"formula": "C2H6NiO6", "space_group": "P2_1/c", "property": "band gap", "method": {"name": "HSE06, without phonons or spin–orbit coupling", "program": "dft", "known_error": "In our tests on 44 magnetic insulators of 3d metals, HSE06 missed the measured gap, mostly an edge of absorption, by 0.7 eV on average, and was usually too wide."}, "notes": ["Excitations within a partly filled d shell can absorb light far below this gap.", "Coordinates of k are in the reciprocal axes of the conventional cell.", "The remaining notes are on the crystal's structure and ground state.", "r²SCAN+U+rVV10 can choose the wrong magnetic order, or give one to a crystal that really has none."], "caution": "The crystal's structure or ground state is in some doubt; see the notes after the results.", "values": {"band_gap_eV": 6.03, "gap_type": "direct", "valence_top_at": "zone-boundary point k = (0.5, 0.5, 0)", "conduction_bottom_at": "zone-boundary point k = (0.5, 0.5, 0)", "least_direct_gap_eV": 6.03, "sizes_of_the_largest_moments_within_atomic_spheres_μB": {"Ni": 1.74}}, "structure": {"cell": {"a": 8.487, "b": 6.891, "c": 9.249, "beta": 98.14}, "sites": [["Ni", "2a", 0, 0, 0], ["Ni", "2d", 0.5, 0, 0.5], ["H", "4e", 0.032, 0.1596, 0.2698], ["H", "4e", 0.1732, 0.0361, 0.6189], ["H", "4e", 0.2023, 0.1054, 0.2325], ["H", "4e", 0.2607, 0.6108, 0.4444], ["H", "4e", 0.286, 0.1112, 0.982], ["H", "4e", 0.4076, 0.7284, 0.7368], ["C", "4e", 0.174, 0.6082, 0.0683], ["C", "4e", 0.4755, 0.2124, 0.2192], ["O", "4e", 0.063, 0.7227, 0.0868], ["O", "4e", 0.0928, 0.1333, 0.1888], ["O", "4e", 0.2159, 0.0196, 0.922], ["O", "4e", 0.2863, 0.6495, -0.003], ["O", "4e", 0.4075, 0.0996, 0.2972], ["O", "4e", 0.4154, 0.2376, 0.5922]], "relaxed_in": "r²SCAN+U+rVV10 (U = 2.4 eV on Ni)", "starting_structure": "a calculated one from the Materials Project"}, "ground_state": {"method": "r²SCAN+U+rVV10", "program": "dft", "energy_above_hull_meV_per_atom": 80, "band_gap_eV": 4.7, "magnetic_order": "antiferromagnetic"}, "notes_on_the_results": {"notes": ["The remaining notes are on the crystal's structure and ground state.", "In rougher runs, whose k-points may differ, another magnetic order lies only 1.8 meV per Ni above the one that is given, and has a gap in r²SCAN+U+rVV10 that is about 0.3 eV narrower."]}, "run_times": {"this_property": ["HSE06 single point with band energies (60 atoms, 12 k-points, bands at 7 k-points, spin-polarised): 93 s on 16 vCPUs (AMD EPYC)."]}}